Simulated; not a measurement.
{"formula": "CeCoGe2", "space_group": "Cmcm", "property": "magnetocrystalline anisotropy and orbital moments", "method": {"name": "r²SCAN with spin–orbit coupling, by second variation with a local stand-in for r²SCAN's exchange–correlation kernel in the spins' response", "program": "dft", "known_error": "Our tests hardly cover such a crystal, and so don't give its error."}, "notes": ["None of the figures below is given as a value, since its Ce has a 4f moment, which semilocal functionals spread into a band, so that in our tests on CeRh₃B₂ and CePd₂Al₃, of three such metals, PBE's easy direction was wrong.", "The finest k-mesh has 1,344 points, with 164 empty bands and a smearing of 0.1 eV.", "The remaining notes are on the crystal's structure and ground state.", "r²SCAN leaves the 4f electron of trivalent Ce at the Fermi level, which can make an insulator a metal. A partly filled 4f shell has several states in r²SCAN, and a calculation can end in one that is up to 0.1 eV per atom above the lowest.", "r²SCAN can give a metal moments that are too large, or that the real one lacks, and can choose the wrong order."], "caution": "The crystal's structure or ground state is in some doubt; see the notes after the results.", "values": {"anisotropy_constant_MJ_per_m3": null}, "structure": {"cell": {"a": 4.22, "b": 16.799, "c": 4.18}, "sites": [["Ce", "4c", 0, 0.1103, 0.25], ["Co", "4c", 0, 0.3197, 0.25], ["Ge", "4c", 0, 0.4564, 0.25], ["Ge", "4c", 0, 0.7501, 0.25]], "relaxed_in": "r²SCAN", "starting_structure": "a calculated one from the Materials Project"}, "ground_state": {"method": "r²SCAN", "program": "dft", "energy_above_hull_meV_per_atom": 0, "magnetic_order": "antiferromagnetic"}, "notes_on_the_results": {"notes": ["Spin–orbit coupling is added to the collinear state by second variation. In r²SCAN the spin moments within atomic spheres are Ce ±0.83, Co ±0.83 μB. The magnetic atoms are taken to be those of Ce and Co.", "The easiest direction comes out as [0.26 1 0.19]. Spins along [1 −0.03 0.82] cost 0.41 meV per magnetic atom more, and along [−0.80 0 1], the hardest, 0.47. The barrier between the first two is K = 1.76 MJ/m³, to within about 0.02 from the k-points and their smearing. The order has less symmetry than the crystal, and this is for the domain whose spins are reversed by the shortest step along [1 −1 0] and kept by that along [110].", "Orbital moments within atomic spheres, in second variation, with the spins along [0.26 1 0.19] and then along [1 −0.03 0.82], and positive where parallel to the atom's spin: Ce −0.174 and −0.221; Co 0.056 and 0.058 μB.", "In the calculated order, Co spins are opposed in half of the Co–Co pairs at 3.78 Å and in all at 4.18 Å. In the calculated order, Ce spins are opposed in all of the Ce–Ce pairs at 4.18 Å and in all at 4.22 Å. The real crystal's pattern can be another.", "The remaining notes are on the crystal's structure and ground state.", "In its magnetic order, a distortion strains the crystal by up to 0.3% and shifts atoms by up to 0.02 Å, which is averaged out in the structure that is given."]}, "run_times": {"this_property": ["r²SCAN single point with force-theorem magnetic anisotropy, 2 runs (16 atoms, 168 k-points, spin-polarised): 6.0 min and 16 min (1,344-point k-mesh for the non-self-consistent bands) on 16 vCPUs (AMD EPYC).", "pymatgen, Ewald sums of magnetic dipoles: 1 s on 4 vCPUs (AMD EPYC).", "Together these used 5.8 vCPU-hours."]}}